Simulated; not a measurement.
{"formula": "Y2IrPd", "space_group": "P4/mmm", "property": "Mössbauer parameters", "of": {"nucleus": "193Ir"}, "method": {"name": "r²SCAN", "program": "dft", "known_error": "These runs use's own PAW data, which differ from the ground state's."}, "notes": ["Spin–orbit coupling is left out, which can move the gradients at and beside Ir. In our tests it moved some heavy elements' by next to nothing, and Bi's in Bi₂Se₃ by over half."], "structure": {"cell": {"a": 3.433, "c": 7.027}, "sites": [["Y", "2g", 0, 0, 0.2406], ["Ir", "1c", 0.5, 0.5, 0], ["Pd", "1d", 0.5, 0.5, 0.5]], "relaxed_in": "r²SCAN", "starting_structure": "a calculated one from the Alexandria database"}, "values": {"sites": {"Ir": {"isomer_shift_mm_per_s": 1.69, "quadrupole_splitting_mm_per_s": 0.74, "Vzz_1e21_V_per_m2": 4.79, "asymmetry": 0, "Vzz_axis": "along c"}}}, "ground_state": {"method": "r²SCAN", "program": "dft", "energy_above_hull_meV_per_atom": 29, "magnetic_order": "none"}, "notes_on_the_results": {"notes": ["The parameters are for atoms at rest. Velocities are for the γ ray of 73 keV. The splitting has the sign of eQVzz, for the ground level's tabulated quadrupole moment Q of +751 mb (Stone, IAEA, INDC(NDS)-0833, 2021).", "By Löwdin's projections in the DFT code, Ir's d orbitals hold 8.15 electrons, and dxy + dx²−y² − (dxz + dyz)/2 − dz² is −0.02, with z along the axis of Vzz. These counts move charge from anions to cations, so they compare only between sites with like neighbours, and to about 0.03 electron. A positive imbalance makes Vzz more positive, but uneven p orbitals, which aren't counted, often outweigh it.", "The isomer shift is against Ir metal, from the density at the nucleus by a straight line that is fitted to the measured shifts of 7 sites. So few sites make the known error itself unsure, and five of them are complex ions, which we calculated in salts of our own choice.", "The remaining notes are on the crystal's structure and ground state.", "The crystal lies 29 meV per atom above another structure of this formula, one from the Materials Project in space group Fm-3m."]}, "run_times": {"this_property": ["r²SCAN single point with electric field gradients (4 atoms, 11,638 k-points): 43 s on 4 vCPUs (Intel Xeon).", "r²SCAN single point with electric field gradients on a coarser k-mesh as a check (4 atoms, 4,624 k-points): 38 s on 4 vCPUs (Intel Xeon).", "r²SCAN single point (4 atoms, 2,560 k-points): 15 s on 4 vCPUs (AMD EPYC).", "Together these used 6.4 vCPU-minutes."]}}